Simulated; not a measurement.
{"formula": "Tl2Cr2VSe6", "space_group": "C2/m", "property": "orbital make-up of the electronic states", "method": {"name": "r²SCAN, with Löwdin's projections of the states", "program": "our DFT code", "known_error": "In our tests on 61 crystals, our DFT code and VASP agreed within 0.05 eV on a centre and 1 point on a share nine times in ten, but another choice of orbitals often changes a share by 10 to 60% of itself, and typically moves a centre by 0.1 eV, or by 0.3 for an early metal's d and 0.7 for a metal's p."}, "notes": ["Our DFT code projects the states on free atoms' orbitals, made orthogonal by Löwdin's method, and our own script averages over energy, so counts and shares are approximate.", "A shell's centre is the mean energy of the middle 80% of its filled states, over all its element's atoms, and its marks are the means around their 10% and 90% points. Its count includes its share of the bonds, so a formally empty shell has one too.", "Energies are from the Fermi level, and states are counted down to −17 eV. A shell may have gaps between its marks, so its centre is a mean and needn't be a level. Weight in a distant band can pull a mark far out, and the centre too.", "Densities of states are of both spins, and are converged to about 5%, except beside narrow peaks and in dips. Those at the Fermi level are averaged over about 0.1 eV, so beside a steep edge they take in its tail.", "The rest of the states lies in shells that aren't named, such as most elements' outer s, or in no orbital, as between the atoms. Most metals' empty p shells aren't projected on, so their neighbours' counts and shares take in part of that weight.", "These states are calculated without spin–orbit coupling, which would split Se 4p and Tl 6p.", "The remaining notes are on the crystal's structure and ground state.", "Without a U, r²SCAN can turn an insulating sulfide or selenide with moments into a metal, as r²SCAN did GaV₄S₈ in our tests, though most such metals had no gap in HSE06 either.", "r²SCAN can give a metal moments that are too large, or that the real one lacks, and can choose the wrong order."], "values": {"filled_shells": {"Tl 6s": {"electrons_per_atom": 1.8, "centre_eV": -5.05, "lower_mark_eV": -6.7, "upper_mark_eV": -1.6}, "Tl 6p": {"electrons_per_atom": 1.0, "centre_eV": null, "lower_mark_eV": null, "upper_mark_eV": -1.4}, "Cr 3d": {"electrons_per_atom": 4.7, "centre_eV": -2.15, "lower_mark_eV": -4.6, "upper_mark_eV": -0.9}, "V 3d": {"electrons_per_atom": 3.6, "centre_eV": -1.78, "lower_mark_eV": -4.6, "upper_mark_eV": -0.2}, "Se 4p": {"electrons_per_atom": 4.6, "centre_eV": -2.76, "lower_mark_eV": -4.8, "upper_mark_eV": -0.9}}, "states_at_the_fermi_level_per_eV_per_atom": 0.29, "mean_states_per_eV_per_atom_in_ranges_from_the_fermi_level": {"−1.5 to 0 eV": 0.67, "−0.3 to 0 eV": 0.42, "0 to 0.3 eV": 0.25, "0 to 1.5 eV": 0.23}, "shares_at_the_fermi_level_percent": {"Se 4p": 54, "V 3d": 30, "Cr 3d": 8, "Tl 6s": 4, "Tl 6p": 2, "the rest": 3}, "states_at_the_fermi_level_per_eV_per_atom_of_its_element": {"Tl 6s": 0.059, "Tl 6p": 0.025, "Cr 3d": 0.13, "V 3d": 0.95, "Se 4p": 0.29}}, "structure": {"cell": {"a": 6.458, "b": 11.02, "c": 7.875, "beta": 105.94}, "sites": [["Tl", "4g", 0, 0.1643, 0], ["Cr", "4h", 0, 0.3288, 0.5], ["V", "2c", 0, 0, 0.5], ["Se", "4i", 0.2758, 0, 0.3187], ["Se", "8j", 0.232, 0.165, 0.685]], "relaxed_in": "r²SCAN", "starting_structure": "a calculated one from the Alexandria database"}, "ground_state": {"method": "r²SCAN", "program": "our DFT code", "energy_above_hull_meV_per_atom": 33, "magnetic_order": "ferromagnetic"}, "notes_on_the_results": {"notes": ["Part of Tl 6p lies far down, among the s bands, which pull its lower mark down to −13.1 eV, and can pull its centre too, which comes out at −5.35 eV, so neither is given as a value.", "Within 1.5 eV of the Fermi level the density of states, per eV and atom and averaged over about 0.1 eV, is highest (1.03) at −1.40 eV. Unaveraged, it is under 0.002, as in a gap or a very light band, from about +0.68 to +1.03 eV."]}, "run_times": {"this_property": ["Our DFT code, r²SCAN single point with density of states (11 atoms, 245 k-points, 1,296-point k-mesh for the density of states, spin-polarised): 2.2 min on 16 vCPUs (AMD EPYC)."]}}